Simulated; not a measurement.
{"formula": "SbO2", "space_group": "Pna2_1", "property": "relaxed structure and ground state", "method": {"name": "revPBE+D3", "program": "dft", "in_general": "The crystal is relaxed with density functional theory in a plane-wave PAW code, using revPBE+D3, with spin. That is revPBE, a GGA functional, with the D3(BJ) correction for dispersion forces. DFT starts from a learned potential's guess (PET-MAD or PET-OMat) where that lies near the starting structure, and from the starting structure too where the guess goes far. A few collinear magnetic orders are tried wherever a moment survives, and the relaxation keeps the starting symmetry unless such an order lowers it. All this is at 0 K, for perfectly ordered crystals, without zero-point energy, spin–orbit coupling or a Hubbard U.", "caveats": ["This is the usual orthorhombic Sb₂O₄. An early report has it as cubic."]}, "values": {"volume_Å3_per_atom": 13.09, "density_g_per_cm3": 6.5, "formation_energy_eV_per_atom": -1.319, "band_gap_eV": 2.12, "least_direct_gap_eV": 2.13, "magnetic_order": "none"}, "structure": {"cell": {"a": 5.478, "b": 4.841, "c": 11.844}, "sites": [["Sb", "4a", 0.0279, 0.0292, 0], ["Sb", "4a", 0.1257, 0.5018, 0.2478], ["O", "4a", 0.0747, 0.8095, 0.8069], ["O", "4a", 0.1442, 0.6646, 0.4066], ["O", "4a", 0.1656, 0.3078, 0.6883], ["O", "4a", 0.1828, 0.3436, 0.0928]], "relaxed_in": "revPBE+D3", "starting_structure": "a measured one from the Crystallography Open Database", "before_relaxation": {"space_group": "Pna2_1", "cell": {"a": 5.434, "b": 4.809, "c": 11.779}, "sites": [["Sb", "4a", 0.0225, 0.0358, 0], ["Sb", "4a", 0.1273, 0.5008, 0.2483], ["O", "4a", 0.0822, 0.7979, 0.8052], ["O", "4a", 0.1482, 0.668, 0.4076], ["O", "4a", 0.1512, 0.2946, 0.6912], ["O", "4a", 0.1825, 0.3428, 0.0952]]}}, "measured": ["Measured at an unlisted temperature: a = 5.434 Å, b = 4.809 Å and c = 11.779 Å (Amador et al., Inorganic Chemistry, 1988; COD 9012516). The relaxed volume is 2.0% larger. In the measured cell, the relaxed fractional coordinates put every atom within 0.11 Å of its measured place."], "notes_on_the_results": {"notes": ["Relaxed SbO₂: space group Pna2_1, 24 atoms in the primitive cell, 13.09 Å³ per atom, 6.50 g/cm³", "Neighbours: Sb1 has 5 O at 2.06 to 2.53 Å [2 more O at 2.96 to 2.99 Å]. Sb2 has 6 O at 1.97 to 2.04 Å [SbO₆ octahedron, angles 79 to 101°]. O1 has 3 Sb (1 at 1.99, 1 at 2.01 and 1 at 2.53 Å, the nearest two 133° apart). O2 has 3 Sb (1 at 2.04, 1 at 2.08 and 1 at 2.21 Å). O3 has 2 Sb at 1.97 and 2.00 Å (133° apart). O4 has 3 Sb (1 at 2.01, 1 at 2.06 and 1 at 2.27 Å). The shortest Sb–Sb distance is 3.47 Å.", "Formation energy: −1.319 eV per atom, from rhombohedral Sb (space group R-3m) and O₂ molecules.", "Magnetism: no moments survive from a start with parallel spins.", "Band gap (revPBE+D3): 2.12 eV, indirect, from Γ to a point near k = (0, 0, 0.33). At their nearest, the two edges' k-points lie 0.18 Å⁻¹ apart. The least direct gap is 2.13 eV, at Γ. Here k is in the reciprocal axes of the conventional cell."]}, "run_times": {"this_calculation": ["revPBE+D3 single point, 2 runs (24 atoms): 28 s (120 k-points) and 34 s (32 k-points, spin-polarised) on 4 vCPUs (AMD EPYC).", "revPBE+D3 relaxation (24 atoms, 32 k-points, 7 steps): 39 s on 4 vCPUs (AMD EPYC).", "revPBE+D3 single point with band energies (24 atoms, 32 k-points, bands at 70 k-points): 20 s on 16 vCPUs (AMD EPYC).", "revPBE+D3 single point with band energies (24 atoms, 32 k-points, bands at 12 k-points): 14 s on 4 vCPUs (AMD EPYC).", "s-dftd3, D3 dispersion energies at several volumes (24 atoms): 1 s on 4 vCPUs (AMD EPYC).", "Together these used 13 vCPU-minutes."]}}